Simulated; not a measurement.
{"formula": "C19H16ClNO", "space_group": "P-1", "property": "refractive index and optical absorption", "method": {"name": "r²SCAN+rVV10 by independent particles, moved to HSE06's gap, without excitons, local fields, phonons or spin–orbit coupling", "program": "dft", "known_error": "In our tests on three crystals of molecules or rare-gas atoms the refractive index was 6 to 9% too high, partly because their relaxed cells are denser than the measured ones."}, "notes": ["Local fields, which are strong in a molecule or a molecular ion, would lower the index most along its bonds, and can halve the birefringence, though they hardly changed a carbonate's.", "The onsets rest on HSE06's gap, which is too narrow in such crystals, and leave out excitons, which lower a real edge and so take back much of that error, or reverse it. In our two tests, that gap lay 0.3 and 0.4 eV above the measured edge of absorption.", "Coordinates of k are in the reciprocal axes of the conventional cell.", "The remaining notes are on the crystal's structure and ground state.", "In a crystal of molecules, the gap in r²SCAN+rVV10 was typically 35 to 45% narrower than by G₀W₀ in our tests."], "values": {"refractive_index_at_long_wavelengths": 1.91, "electronic_permittivity": 3.7, "refractive_index_at_589_nm": 2.05, "refractive_index_at_589_nm_by_polarisation": {"at 32° from a": 1.68, "at 46° from b": 2.08, "at 24° from c": 2.4}, "birefringence_at_long_wavelengths": 0.482, "birefringence_at_589_nm": 0.716, "abbe_number": 5.7, "onset_of_direct_absorption_at_1_per_μm_eV": 2.83, "onset_above_band_gap_eV": 0.12, "onset_of_direct_absorption_at_10_per_μm_eV": 2.89, "direct_absorption_at_589_nm_per_μm": 0, "efficiency_of_an_ideal_solar_cell_0.5_μm_thick_by_direct_absorption_percent": 6.3}, "structure": {"cell": {"a": 7.753, "b": 8.457, "c": 11.584, "alpha": 75.48, "beta": 80.02, "gamma": 83.1}, "sites": [["C", "2i", 0.0187, 0.3346, 0.1328], ["C", "2i", 0.0421, 0.748, 0.9394], ["C", "2i", 0.0619, 0.2157, 0.9588], ["C", "2i", 0.0718, 0.0473, 0.6454], ["C", "2i", 0.1506, 0.2023, 0.6431], ["C", "2i", 0.1898, 0.3852, 0.1022], ["C", "2i", 0.217, 0.4323, 0.2856], ["C", "2i", 0.231, 0.2682, 0.9286], ["C", "2i", 0.2451, 0.4374, 0.4902], ["C", "2i", 0.2613, 0.5198, 0.3677], ["C", "2i", 0.2786, 0.5134, 0.5787], ["C", "2i", 0.2945, 0.3542, -0.0025], ["C", "2i", 0.3112, 0.6851, 0.3334], ["C", "2i", 0.323, 0.7813, 0.2137], ["C", "2i", 0.3283, 0.6703, 0.5455], ["C", "2i", 0.3433, 0.7608, 0.4243], ["C", "2i", 0.3622, 0.9423, 0.1858], ["C", "2i", 0.3833, 0.9262, 0.3925], ["C", "2i", 0.3922, 1.0164, 0.2756], ["H", "2i", 0.0113, 0.1492, 0.905], ["H", "2i", 0.0305, 0.9266, 0.4119], ["H", "2i", 0.0126, -0.0075, 0.737], ["H", "2i", 0.0671, 0.6362, 0.7898], ["H", "2i", 0.0549, 0.2852, 0.685], ["H", "2i", 0.1459, 0.3234, 0.3294], ["H", "2i", 0.171, 0.9581, 0.6148], ["H", "2i", 0.2667, 0.1764, 0.6887], ["H", "2i", 0.2705, 0.4464, 0.6719], ["H", "2i", 0.316, 0.2394, 0.8507], ["H", "2i", 0.3008, 0.7261, 0.1436], ["H", "2i", 0.3583, 0.7267, 0.6135], ["H", "2i", 0.3678, 1.0131, 0.0934], ["H", "2i", 0.4258, 0.3959, 0.9724], ["H", "2i", 0.4007, 0.9828, 0.4634], ["H", "2i", 0.4197, 0.1441, 0.2529], ["O", "2i", 0.2019, 0.2814, 0.5183], ["N", "2i", 0.2566, 0.4719, 0.1698], ["Cl", "2i", 0.2558, 0.8081, 0.9001]], "relaxed_in": "r²SCAN+rVV10", "starting_structure": "a measured one from the Crystallography Open Database"}, "ground_state": {"method": "r²SCAN+rVV10", "program": "dft", "energy_above_hull_meV_per_atom": 224, "magnetic_order": "none"}, "notes_on_the_results": {"notes": ["Every transition is moved up by 0.63 eV, which makes the least direct gap 2.83 eV, as in HSE06. The band gap in HSE06 is 2.70 eV, and without phonons nothing is absorbed between the two.", "The transition across r²SCAN+rVV10's least direct gap, at the zone-boundary point k = (0, 0, 0.5), is allowed: its Kane energy 2|p|²/m is 1.23 eV, as a mean over polarisations.", "Some polarisation reaches 1 per μm at 2.83 eV, and each has done so by 3.71 eV. But they don't all reach it at once until 3.98 eV.", "Up to 10 eV, the mean ε₂, smoothed by 0.1 eV, has 5 peaks, of which the lowest in energy and the most prominent are 3.7 at 3.0 eV, 2.0 at 4.1 eV, 3.2 at 4.8 eV and 4.1 at 5.7 eV.", "The mean indices, the absorption, its onsets and the efficiency are from n and k averaged over the three principal polarisations, whose permittivities are the eigenvalues of the complex tensor. The electronic permittivity is the mean of those eigenvalues in the static limit, and so needn't be the mean index squared.", "Sunlight (AM1.5G) offers 4.0 mA/cm² above the band gap of 2.70 eV, of which a film 500 nm thick on a mirror, with no reflection at its front, absorbs 2.8 by direct transitions. With only the radiative loss of a perfect absorber with that gap, a film's efficiency would be 6.3%.", "At photon energies where a polarisation has a negative ε₁ and an ε₂ under 0.05, it reflects light and hardly absorbs it, so its k counts as zero in the absorption, the onsets and the efficiency.", "The remaining notes are on the crystal's structure and ground state.", "Its volume ends 8% smaller than in the measured structure from which it began. The calculation leaves out thermal and zero-point expansion."]}, "run_times": {"this_property": ["HSE06 single point with band energies (76 atoms, 12 k-points, bands at 4 k-points): 41 s on 32 vCPUs (Intel Xeon).", "r²SCAN+rVV10 single point with independent-particle optics (76 atoms, 32 k-points, 288 bands, k·p interpolation between the k-points): 96 s on 16 vCPUs (Intel Xeon).", "r²SCAN+rVV10 single point with independent-particle optics (76 atoms, 32 k-points, 1 k-point for the optics, 97 empty bands): 31 s on 16 vCPUs (AMD EPYC).", "Together these used 56 vCPU-minutes."]}}